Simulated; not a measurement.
{"step": "Ta(CH3O)2(NH)* → Ta(CH3OH)(CH3O)N*", "face": "ε-TaN(10-11)", "about": "Part of a network of reactions for the thermal atomic layer deposition of TaN on itself. The slab was cut from the crystal at rev-vdW-DF2's lattice (a = 5.210, c = 2.913 Å), and is 9.2 Å thick, with its lowest 58% of atoms held and N outermost. In rev-vdW-DF2 it had the lowest surface energy of 12 endings with the film's own formula, of 4 low-index faces that aren't polar, each in its smallest cell. In rev-vdW-DF2's tests of this slab with Cl, CO and an adatom, a finer k-mesh than the energies' moved an energy of adsorption by up to 0.02 eV (0.7%), a wider cell (where the site was the same) by 0.006 eV (0.3%), and more held layers by 0.03 eV (1.1%), where the percentages are of those energies' mean size. Vibrations are taken on a rigid slab, so by the reduced mass the stretch of a bond to one of its N, other than H's, can be a quarter or more too low. The film is taken to be this form of the crystal, though it may grow in another, or be amorphous.", "method": "Plane-wave PAW DFT in our DFT code. rev-vdW-DF2 made the structures and vibrations, from starts that learned potentials proposed, and r²SCAN+rVV10, optB88-vdW and RPBE are single points on those structures. optB88-vdW is close kin to rev-vdW-DF2, so their agreement shows little, and RPBE has no dispersion, so it binds large fragments too weakly. A star marks what is adsorbed. Each fragment is alone in its cell on a clean face, where a film that grows is crowded and rough. Energies are electronic, with no zero-point energy unless they say so. The slab is Ta48N48, with its lowest 56 atoms held, in a cell of 1.12 nm² by 27.5 Å, with a dipole correction. Its k-mesh is 2×2 shifted for structures and 3×3 shifted for energies, which are extrapolated from a Gaussian smearing of 0.2 eV. Each energy had a search for lower electronic states. rev-vdW-DF2's also tested for a magnet, and the other methods have spin only where it found one. Wavenumbers are with the slab held still, so by the reduced mass the stretch of a bond to one of its atoms is too low, by up to about half where that atom is much the lighter. Reactants and products are each at their lowest found, and apart, from runs that aren't among those timed here. Atoms count as bonded within 1.22 times the sum of their covalent radii plus 0.1 Å, and hollows of different stacking aren't told apart.", "search": "The learned potential PET-MAD began 18 scans and 40 guesses with the bonds half made, and refined the lowest, which it also tried at 24 other places. Another learned potential climbed from 32 copies of the lowest tops. DFT tried 4 of the lowest paths, and a lower one may exist. Moves between sites and conformers are taken to be faster than the step. One calculator jumped between all these structures, which is the likely cause of any warning on its trajectory's energy.", "known_errors": ["Against 15 barriers of small molecules on Ru, Rh, Ir and NiAl, derived from measurements (three are those of functionals that match molecular beams, one of them RPBE), the mean absolute error was 0.41 eV (46% of the mean size) in rev-vdW-DF2, 0.50 (55%) in r²SCAN+rVV10, 0.35 (39%) in optB88-vdW and 0.16 (18%) in RPBE. On average rev-vdW-DF2 put the 7 from the gas 0.56 eV (77%) too low, the 5 splittings on the surface 0.29 eV (31%) too low and the 3 recombinations 0.28 eV (22%) too high. In rev-vdW-DF2, 29 differences between them of over 0.2 eV (0.87 on average) were 58% off, and 86% had the right sign. So rev-vdW-DF2 missed our pass mark (0.2 eV and 25%, with differences under 50% off and 85% right in sign). RPBE met it. Trends between faces are barely tested. No measured case had a halogen, a precursor or a large ligand, or was on Mo or a silicide.", "In all 26 whole reactions that were checked against tabulated enthalpies (of metal halides, carbonyls and RuO₄), all four methods put the way from the gaseous precursor to the film too far uphill, by a mean 1.6 to 1.9 eV a molecule (47% to 57% of the mean size). Their spread doesn't show this error, and how it's shared among the steps is unknown.", "A random 162 steps were searched again on PET-MAD alone, about three times as hard and from another seed. In rev-vdW-DF2 its top was over 0.1 eV lower (about 14% of a typical barrier) in 24, and that much higher in 11. Only 10 of the lower ones were converged saddles that lead to the products, and those were at most 0.5 eV lower.", "As a test of the program alone, VASP made r²SCAN+rVV10 single points on the same structures for 1099 steps of smaller fragments without spin. Its barriers differed from our DFT code's by a mean 0.004 eV (0.6% of their mean size), and by at most 0.03."], "outcome": "The top is a saddle that was converged on DFT's forces, with a negative curvature along its mode. DFT relaxations from its two sides gave the structures before and after it. Those could stop at 0.05 eV/Å, so either may be a shelf and no true minimum.", "top_above_the_reactants_eV": {"rev-vdW-DF2": 1.78, "r²SCAN+rVV10": 1.97, "optB88-vdW": 1.91, "RPBE": 1.9, "range": "0.19 eV, 10% of their mean size (0.19 eV without RPBE)"}, "reaction_energy_eV": {"rev-vdW-DF2": 1.33, "r²SCAN+rVV10": 1.37, "optB88-vdW": 1.35, "RPBE": 1.47, "range": "0.14 eV, 10% of their mean size (0.04 eV without RPBE)", "signs": "agree"}, "rates": {"about": "By transition-state theory, at kT/h over the highest in free energy of the top and the two sides, with no tunnelling, diffusion or count of equivalent paths. Where two fragments meet, a constant is per site, and is to be multiplied by both coverages. The adsorbate's atoms vibrate harmonically on a rigid slab, with imaginary modes and those under 50 cm⁻¹ raised to that, which understates the entropy of what is loosely bound.", "°C": [200, 300, 400], "forward": {"rev-vdW-DF2_zero_point_change_to_the_top_eV": -0.1, "rev-vdW-DF2_prefactor_over_the_top_at_300_°C_per_s": "3.9e+12", "log10_rate_constant_per_s": {"rev-vdW-DF2": [-5.3, -2.2, 0.0], "r²SCAN+rVV10": [-7.3, -3.8, -1.4], "optB88-vdW": [-6.7, -3.3, -0.9], "RPBE": [-6.6, -3.2, -0.9], "range": [2.0, 1.6, 1.4], "range_without_RPBE": [2.0, 1.6, 1.4]}}, "backward": {"rev-vdW-DF2_zero_point_change_to_the_top_eV": -0.12, "rev-vdW-DF2_prefactor_over_the_top_at_300_°C_per_s": "8.7e+12", "log10_rate_constant_per_s": {"rev-vdW-DF2": [9.4, 10.0, 10.5], "r²SCAN+rVV10": [7.8, 8.8, 9.4], "optB88-vdW": [8.3, 9.1, 9.7], "RPBE": [9.6, 10.2, 10.7], "range": [1.8, 1.4, 1.3], "range_without_RPBE": [1.6, 1.2, 1.1]}}}, "in_rev-vdW-DF2": {"apart": {"Ta(CH3O)2(NH)*": "Ta to 1 N and 4 Ta; O to 1 Ta; N to 2 Ta", "Ta(CH3OH)(CH3O)N*": "Ta to 1 N and 4 Ta; O to 1 Ta; N to 2 Ta"}, "along_the_path": {"before": {"eV_against_the_top_on_the_structures_mesh": -1.46, "parting_N12–H13_Å": 1.04, "forming_O11–H13_Å": 2.93, "bonded": "Ta to 2 N and 4 Ta; O to 1 Ta; N to 2 Ta"}, "top": {"eV_against_the_top_on_the_structures_mesh": 0.0, "parting_N12–H13_Å": 1.4, "forming_O11–H13_Å": 1.17, "bonded": "Ta to 2 N and 4 Ta; O to 1 Ta; N to 2 Ta"}, "after": {"eV_against_the_top_on_the_structures_mesh": -0.08, "parting_N12–H13_Å": 1.82, "forming_O11–H13_Å": 1.01, "bonded": "Ta to 2 N and 4 Ta; O to 1 Ta; N to 2 Ta"}}, "at_the_top": {"bonds_to_the_slab_Å": {"Ta1–N(s)": [2.02, 2.07], "Ta1–Ta(s)": [2.72, 3.05, 3.25, 3.32], "O6–Ta(s)": [2.13], "N12–Ta(s)": [2.09, 2.13]}, "own_bonds_Å": {"Ta1–O6": 2.1, "C2–O6": 1.44, "Ta1–O11": 2.13, "C7–O11": 1.43, "Ta1–N12": 2.08, "Ta1–H13": 2.14, "O11–H13": 1.17}, "bader_charge_e": -0.23, "bader_charges_e": {"Ta1": 2.0, "C2": 0.47, "O6": -1.2, "C7": 0.49, "O11": -1.16, "N12": -1.51}, "work_function_eV": {"clean": 4.28, "with_it": 3.27}, "d_band_centre_of_the_bonded_atoms_when_clean_eV": 0.92, "largest_move_of_a_slab_atom_Å": 0.18, "wavenumbers_cm-1": "998i 49 76 90 102 116 133 145 166 187 206 219 265 311 359 412 423 583 671 985 1006 1052 1128 1142 1149 1152 1411 1421 1426 1440 1447 1452 1718 2914 2937 2993 3005 3026 3031", "structure_Å": "Ta1 0.00 0.00 1.02; C2 2.64 1.05 2.57; H3 3.72 0.92 2.50; H4 2.28 0.74 3.56; H5 2.39 2.11 2.38; O6 2.02 0.22 1.57; C7 -0.51 1.84 3.78; H8 0.24 1.45 4.48; H9 -0.12 2.75 3.30; H10 -1.43 2.08 4.34; O11 -0.81 0.84 2.80; N12 -1.71 1.09 0.56; H13 -1.52 1.19 1.94; Ta(s) -1.47 0.02 -1.27; Ta(s) 0.55 -2.59 -0.88; Ta(s) 0.52 2.68 -0.88; N(s) 0.59 0.62 -0.87; Ta(s) 2.68 -0.01 -0.44; N(s) -0.95 -1.57 0.17; Ta(s) -2.61 2.65 -0.50"}}, "run_times": ["a search for a fragment's poses with the learned potential PET-MAD (109 atoms): 1,249 s on 16 vCPUs (Intel Xeon).", "a search for a step's saddles with the learned potential PET-MAD (109 atoms): 2,889 s on 16 vCPUs (Intel Xeon).", "rev-vdW-DF2 search for a saddle and its ends in our DFT code, with the learned potential PET-MAD choosing the steps, 2 runs (109 atoms): 2,369 to 2,573 s each on 16 vCPUs (AMD EPYC, Intel Xeon).", "rev-vdW-DF2 relaxation of a slab in our DFT code (96 atoms): 72 s on 16 vCPUs (AMD EPYC).", "rev-vdW-DF2 single point on a slab in our DFT code, with a search for lower electronic states, 3 runs (96 to 109 atoms): 88 to 2,740 s each on 16 vCPUs (AMD EPYC, Intel Xeon).", "r²SCAN+rVV10 single point on a slab in our DFT code, with a search for lower electronic states, 2 runs (96 to 109 atoms): 280 to 889 s each on 16 vCPUs (AMD EPYC, Intel Xeon).", "optB88-vdW single point on a slab in our DFT code, with a search for lower electronic states, 2 runs (96 to 109 atoms): 127 to 208 s each on 16 vCPUs (Intel Xeon).", "RPBE single point on a slab in our DFT code, with a search for lower electronic states, 2 runs (96 to 109 atoms): 103 to 145 s each on 16 vCPUs (AMD EPYC, Intel Xeon).", "searches for saddles and their ends with a learned potential, and not DFT (109 atoms): 31 s on one shared H100.", "rev-vdW-DF2 force constants of an adsorbate by finite differences in our DFT code, 3 runs (109 atoms): 1,096 to 2,815 s each on 16 vCPUs (AMD EPYC, Intel Xeon)."]}